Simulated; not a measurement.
{"formula": "Ti4GeN3", "space_group": "P6_3/mmc", "property": "electron–phonon coupling and superconductivity", "method": {"name": "Harmonic phonons and their coupling to the electrons by linear response in r²SCAN, without spin–orbit coupling, and then the isotropic Eliashberg equations, with an assumed μ* of 0.13, the conventional value (arXiv:cond-mat/9604124), which we take at the phonons' root mean square energy", "program": "dft", "known_error": "In our tests on 39 superconductors it gave 0.3 to 5.5 times the measured transition temperature, and typically 1.3 times, on 20 its λ was typically 1.5 times the value inferred from experiment, and a few metals that hardly superconduct, or don't, got transitions of up to 12 K."}, "notes": ["The mesh of phonons stands for a supercell 12 Å wide. The electrons' smearing of 0.4 eV, with which the phonons were calculated, can hide a weak charge-density wave. For the sums over the Fermi surface, the phonons and their coupling were interpolated onto a much denser mesh.", "Our own script gets the gap at 0 K, which is Δ and not 2Δ, from the isotropic transition by Mitrović's fit, the coherence length from that gap, and the penetration depth from λ and the plasma energy, as means over directions for a crystal without defects."], "caution": "Some of these results are doubtful; see the notes after them.", "values": {"electron_phonon_coupling_lambda": 0.55, "lambda_by_the_element_that_moves": {"Ti": 0.33, "Ge": 0.1, "N": 0.12}, "three_lowest_branches_share_of_lambda_percent": 10, "most_strongly_coupled_share_of_the_zone_that_gives_half_of_lambda_percent": 45, "superconducting_temperature_K": 3.7, "superconducting_temperature_at_other_mu_star_K": {"0.10": 5.8, "0.16": 2.1}, "superconducting_temperature_anisotropic_K": 3.9, "superconducting_temperature_by_mcmillans_formula_K": 4.2, "superconducting_temperature_by_allen_and_dynes_formula_K": 4.3, "superconducting_gap_meV": 0.56, "gap_spread_percent": 49, "london_penetration_depth_nm": 57, "coherence_length_nm": 100, "sommerfeld_coefficient_with_phonon_enhancement_mJ_per_K2_per_mol_of_formula_units": 12, "states_of_both_spins_at_fermi_level_per_eV_per_atom": 0.43, "plasma_energy_eV": 4.3, "root_mean_square_fermi_speed_1e6_m_per_s": 0.43, "coupling_weighted_logarithmic_mean_phonon_energy_meV": 32, "coupling_weighted_root_mean_square_phonon_energy_meV": 41, "lambda_times_mean_square_phonon_energy_meV2": 920, "phonon_energy_below_which_half_of_lambda_lies_meV": 30, "highest_phonon_energy_meV": 74}, "structure": {"cell": {"a": 3.008, "c": 22.652}, "sites": [["Ti", "4e", 0, 0, 0.1582], ["Ti", "4f", "1/3", "2/3", 0.055], ["Ge", "2c", "1/3", "2/3", 0.25], ["N", "2a", 0, 0, 0], ["N", "4f", "1/3", "2/3", 0.6078]], "relaxed_in": "r²SCAN", "starting_structure": "a calculated one, made by putting other elements into a structure from the Materials Project or the Crystallography Open Database and relaxing it with the learned potential PET-OMat"}, "ground_state": {"method": "r²SCAN", "program": "dft", "energy_above_hull_meV_per_atom": 10, "magnetic_order": "none"}, "notes_on_the_results": {"notes": ["The anisotropic transition temperature is from equations that let the gap vary over the Fermi surface, and follow the density of states away from the Fermi level. At a quarter of that temperature, the middle 90% of the states at the Fermi level have gaps of 0.45 to 0.73 meV, a spread of 49% of their mean.", "With an eighth of the points on the mesh for the Fermi surface, λ comes out within 1%, and the transition within 0.1 K. The full mesh's density of states is within 3% of the converged one. The phonons' own mesh wasn't refined. At q = (0, 0, 0.5) and q = (0.5, 0, 0.5) in the reciprocal axes of the cell that is given, where a distortion would double the primitive cell, the phonons are merely interpolated, so an instability there could be missed."]}, "run_times": {"this_property": ["r²SCAN single point, 2 runs (16 atoms): 12 s (64 k-points) and 17 s (768 k-points) on 4 vCPUs (AMD EPYC).", "r²SCAN relaxation (16 atoms, 288 k-points, 4 steps): 24 s on 4 vCPUs (Intel Xeon 6975P-C).", "r²SCAN relaxation (16 atoms, 768 k-points, 4 steps): 11 s on 16 vCPUs (AMD EPYC).", "r²SCAN DFPT electron–phonon coupling with its ground state, Boltzmann resistivity and Eliashberg equations (16 atoms, 432 k-points, 16-point q-mesh, 8,192-point fine k- and q-mesh): 60 min on 60 vCPUs (Intel Xeon).", "Together these used 60 vCPU-hours."]}}